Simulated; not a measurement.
{"formula": "BaMgBiF", "space_group": "P4/nmm", "property": "point defect", "of": {"defect": "Mg on Ba's site"}, "method": {"name": "r²SCAN+rVV10 supercell at one k-point, searched from several starting structures in PBEsol, relaxed in VASP, given its energies by single points in our DFT code, corrected for its size, and set against HSE06's band edges", "program": "VASP 6.6.1 for the supercells' structures, with our DFT code for their energies, our DFT code for the band edges and the permittivity, and pydefect 0.10.1 for the correction", "known_error": "This sort of defect wasn't checked systematically, but donors' levels deeper than 0.1 eV were 0.4 eV from measured ones on average, and anion vacancies' 0.6 eV; formation energies were 0.5 eV off for Schottky and Frenkel pairs, nearly all in halides, and a like calculation of neutral oxygen vacancies was 0.8 eV off. All those tests but the oxygen vacancies' had VASP's energies for the supercells, and not our DFT code's. The cells weren't relaxed again in our DFT code, which would usually change the energies only slightly."}, "notes": ["Charges from +2 to −2 were calculated, in a supercell of 48 atoms whose images lie 10.4 Å apart. There, at one mean-value k-point, away from Γ, VASP relaxed 14 defect structures with PBEsol, and then, with r²SCAN+rVV10, the best at each charge that the defect held. A relaxation stops, often at its first step in the second functional, once it is predicted to gain under 4 meV more in the first or 8 meV in the second, and that gain is counted. One that runs out of steps may have up to 50 meV left. The size correction (after Kumagai and Oba) uses a static permittivity of 14.4 to 15.7 by axis.", "F₂ is taken as no richer than at 1000 K and 1 bar, and all else is at 0 K.", "An electron that might trap itself beside it wasn't sought. Only the nearest neighbours are listed, so longer bonds may be left out.", "The remaining notes are on the crystal's structure and ground state.", "Without spin–orbit coupling, the gap in r²SCAN+rVV10 of a compound of Pb, Bi or Po can be far wider than the real one, as it is in PbTe and Bi₂Te₃.", "With spin–orbit coupling a gap in r²SCAN+rVV10 is usually too narrow, so it needn't be nearer the real one than the gap without."], "caution": "Some of these results are doubtful; see the notes after them.", "structure": {"origin_choice": 2, "cell": {"a": 4.656, "c": 9.748}, "sites": [["Ba", "2c", 0.25, 0.25, 0.3655], ["Mg", "2a", 0.75, 0.25, 0], ["Bi", "2c", 0.25, 0.25, 0.8156], ["F", "2b", 0.75, 0.25, 0.5]], "relaxed_in": "r²SCAN+rVV10", "starting_structure": "a calculated one, made by putting other elements into a structure from the Materials Project or the Crystallography Open Database and relaxing it with the learned potential PET-OMat"}, "values": {"host_band_gap_eV": 1.5, "stable_charges": [0], "transition_levels": [], "formation_energy_with_fermi_level_at_valence_band_top_eV": {"0": 1.33}, "formation_energy_with_fermi_level_in_mid_gap_eV": 1.33, "growth_for_these_energies": {"favours_the_defect": "most", "chemical_potentials_from_elements_at_0_K_eV": {"Mg": 0.0, "Ba": -1.4}, "in_equilibrium_with": ["solid BaMg₂Bi₂ from the Materials Project", "solid MgF₂ from the Materials Project"]}, "opposite_growth": {"chemical_potentials_from_elements_at_0_K_eV": {"Mg": 0.0, "Ba": -0.89}, "in_equilibrium_with": ["solid BaF₂ from the Materials Project", "solid Ba₅Bi₃F from Alexandria"], "adds_to_formation_energy_eV": 0.51}}, "ground_state": {"method": "r²SCAN+rVV10", "program": "our DFT code", "energy_above_hull_meV_per_atom": 0, "magnetic_order": "none"}, "notes_on_the_results": {"notes": ["Aligned by the mean electrostatic potential, HSE06's valence-band top lies 0.17 eV below r²SCAN+rVV10's, and its conduction-band bottom 0.04 eV above r²SCAN+rVV10's, whose gap is 1.29 eV with the supercell's settings. These values leave out spin–orbit coupling, which narrows the ground state's gap by 0.56 eV. Unless it is said below, a deep level stays put while those edges move, so its depth changes by that edge's shift.", "The formation energies and levels are from single points in our DFT code with r²SCAN+rVV10, at the same k-point, on the structures that VASP relaxed: the perfect cell's and the defect's at charges of 0, −1 and −2. The elements' energies are our DFT code's too, as the chemical potentials are. The structures, the spins and the orbitals that decide which states count are VASP's. So are r²SCAN's own gap and band edges above.", "The defect is neutral at every Fermi level, with no level in the gap.", "At a charge of 0, it has 4 F at 1.98 Å, where Ba had 4 F at 2.67 Å and 4 Bi at 3.74 Å (of which 4 Bi are now 4.37 Å away), and lies 1.2 Å off the site.", "With the Fermi level at the valence-band top, the formation energy is 3.94 eV at a charge of −1 and 5.72 eV at −2. By these runs those charges are never stable, and in a larger cell the defect may not keep them."]}, "run_times": {"this_property": ["Our DFT code, r²SCAN single point, 2 runs (8 atoms): 9 s (75 k-points) and 16 s (192 k-points) on 4 vCPUs (AMD EPYC).", "Our DFT code, r²SCAN single point with band energies, 2 runs (8 atoms, 75 k-points): 7 s (bands at 3 k-points) and 25 s (bands at 58 k-points) on 4 vCPUs (AMD EPYC).", "Our DFT code, HSE06 single point (8 atoms, 64 k-points): 24 s on 16 vCPUs (AMD EPYC).", "Our DFT code, r²SCAN single point with band energies (8 atoms, 147 k-points, bands at 4 k-points): 11 s on 4 vCPUs (AMD EPYC).", "Our DFT code, r²SCAN DFPT Γ-point phonons, permittivity and Born charges with their ground state (8 atoms, 100 k-points, 500-point k-mesh for the density and further k-points of its own for the field's response): 59 s on 16 vCPUs (AMD EPYC).", "pydefect, finite-size charge corrections, 14 runs: 2 s each on 4 vCPUs (Intel Xeon), summing to 28 s.", "Our DFT code, r²SCAN+rVV10 single point, 4 runs (48 atoms, 1 k-point): from 21 s to 41 s (spin-polarised, charged cell) on 4 vCPUs (Intel Xeon), summing to 1.8 min.", "Our DFT code, r²SCAN+rVV10 single point with band energies (8 atoms, 147 k-points, bands at 4 k-points): 8 s on 4 vCPUs (Intel Xeon).", "Its runs, timed or not, include those on the perfect crystal, and any on an element, but not those behind its hull of competing phases."]}}